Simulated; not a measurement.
{"formula": "CoSc7Cl12", "space_group": "R-3", "property": "relaxed structure and formation energy", "method": {"name": "r²SCAN", "program": "dft", "known_error": "On oxides and halides in our tests, it missed measured formation enthalpies by 0.07 eV per atom and volumes by 1% on average. Its competing phases and elements may have used any of our builds. Put on one zero, their energies agreed within 0.13 meV per atom in nine of ten, but about one magnetic run in fifty ended in another state."}, "notes": ["A learned potential took the relaxation's first steps, and DFT finished it. No distortion of lower symmetry was looked for, except any that an order of spins or orbitals brings, so the crystal may be unstable against one.", "The hull is built from a list of measured and predicted phases of these elements, in the same method. Most of those were relaxed by a learned potential and then loosely by DFT, which in a few left the potential's cell as it was.", "In our tests the cohesive energies of 22 transition metals missed by 0.4 eV per atom on average, and a compound carries its elements' errors in proportion.", "A label such as Sc1 counts that element's sites, in the structure's order.", "Our list of phases has no other structure of this formula, so none was compared."], "caution": "Some of these results are doubtful; see the notes after them.", "values": {"formation_energy_eV_per_atom": -2.076, "energy_above_hull_meV_per_atom": 0, "cohesive_energy_eV_per_atom": 4.5, "band_gap_eV": 0.23, "gap_is_direct": false, "least_direct_gap_eV": 0.26, "density_g_per_cm3": 2.84, "volume_Å3_per_atom": 23.37, "magnetic_order": "none", "dimensions_of_bonding": 3, "is_polar": false, "nearest_neighbours_Å": {"Co–Sc": 2.38, "Sc–Cl": 2.51}, "neighbours": {"Co": "6 Sc at 2.38 Å [octahedron]", "Sc1": "6 Cl at 2.51 Å [ScCl₆ octahedron]", "Sc2": "1 Co at 2.38 Å, 5 Cl at 2.57 to 2.76 Å and 4 Sc (2 at 3.32 and 2 at 3.41 Å)", "Cl1": "3 Sc (1 at 2.57, 1 at 2.63 and 1 at 2.76 Å)", "Cl2": "3 Sc (1 at 2.51, 1 at 2.66 and 1 at 2.70 Å)"}, "lowest_mixture_of_other_formulas": [{"formula": "ScCl3", "space_group": "R-3", "share_of_atoms": 0.4, "formation_energy_eV_per_atom": -2.446, "structure_is_from": "the Materials Project"}, {"formula": "CoSc3Cl3", "space_group": "P2_1/m", "share_of_atoms": 0.35, "formation_energy_eV_per_atom": -1.544, "structure_is_from": "Alexandria"}, {"formula": "Sc2Cl3", "space_group": "Pbam", "share_of_atoms": 0.25, "formation_energy_eV_per_atom": -2.037, "structure_is_from": "our own calculations"}], "energy_above_that_mixture_meV_per_atom": -48}, "structure": {"cell": {"a": 13.233, "c": 9.245}, "sites": [["Co", "3a", 0, 0, 0], ["Sc", "3b", 0, 0, 0.5], ["Sc", "18f", 0.0433, 0.1657, 0.8555], ["Cl", "18f", 0.0215, 0.5857, 0.6557], ["Cl", "18f", 0.047, 0.17, 0.338]], "relaxed_in": "r²SCAN", "before_relaxation": {"source": "a calculated one from the Materials Project", "space_group": "R-3", "cell": {"a": 13.235, "c": 9.255}, "sites": [["Co", "3a", 0, 0, 0], ["Sc", "3b", 0, 0, 0.5], ["Sc", "18f", 0.0431, 0.1657, 0.8555], ["Cl", "18f", 0.0211, 0.5853, 0.6561], ["Cl", "18f", 0.0468, 0.1703, 0.3385]]}}, "notes_on_the_results": {"notes": ["With a gap as narrow as this crystal's, r²SCAN can put the wrong valley lowest, as it does in Ge.", "Through its 6 Cl, Sc1 shares edges with 6 Sc. Through its 5 Cl, Sc2 shares edges with 2 Sc, and corners with 6 Sc (Sc–Cl–Sc 79 to 176°). That count leaves out Co.", "The formation energy is relative to ferromagnetic fcc Co (lower in r²SCAN than its usual form), hcp Sc (ferromagnetic in r²SCAN, unlike the real metal; the moments lower that metal by about 40 meV per Sc atom) and Cl₂ molecules.", "The relaxed crystal is itself among the listed phases, one from the Materials Project, and the Materials Project or the COD lists a sample in its space group.", "No lower state came from starting with parallel or opposed spins.", "The band gap is indirect, from a point near k = (0.33, 0, 0.12) to the zone-boundary point k = (0.5, 0, 0.5). At their nearest, the two edges' k-points lie 0.27 Å⁻¹ apart. The least direct gap lies at a point near k = (0.47, −0.04, 0.26). Here k is in the reciprocal axes of the conventional cell.", "In r²SCAN, a gap as narrow as this crystal's is often half the real one, or less."]}, "run_times": {"relaxation_and_ground_state": ["r²SCAN single point, 6 runs (20 atoms): from 9 s (3×3×3 k-mesh, light settings) to 27 s (3×3×3 k-mesh, spin-polarised) on 4 vCPUs (AMD EPYC), summing to 1.7 min.", "r²SCAN single point, 11 runs: from 9 s (20 atoms, 100 k-points) to 80 s (40 atoms, 32 k-points, spin-polarised, light settings) on 16 vCPUs (AMD EPYC), summing to 5.8 min.", "r²SCAN relaxation (20 atoms, 54 k-points, 5 steps): 11 s on 16 vCPUs (AMD EPYC).", "r²SCAN single point with band energies, 2 runs (20 atoms, 4×4×4 k-mesh): 14 s (bands at 30 k-points) and 16 s (bands at 45 k-points) on 16 vCPUs (AMD EPYC).", "Together these used 1.8 vCPU-hours."]}}